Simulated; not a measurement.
{"formula": "InAl4Sb5", "space_group": "Imm2", "property": "point defect", "of": {"defect": "Sn on In's site"}, "method": {"name": "r²SCAN+rVV10 supercell at one k-point, searched from several starting structures in PBEsol, corrected for its size, and set against HSE06's band edges", "program": "VASP 6.6.1, with our DFT code for the band edges and the permittivity, and pydefect 0.10.1 for the correction", "known_error": "Twenty donors' levels were 0.15 eV from measured ones on average, but the seven deeper than 0.1 eV were 0.4 off and the worst 1.4; formation energies were 0.5 eV off for Schottky and Frenkel pairs, nearly all in halides, and a like calculation of neutral oxygen vacancies was 0.8 eV off."}, "notes": ["Charges from +1 to −1 were calculated, in a supercell of 50 atoms whose images lie 10.8 Å apart. There, at one mean-value k-point, away from Γ, VASP relaxed ten defect structures with PBEsol, and then, with r²SCAN+rVV10, the best at each charge that the defect held. A relaxation stops, often at its first step in the second functional, once it is predicted to gain under 4 meV more in the first or 8 meV in the second, and that gain is counted. One that runs out of steps may have up to 50 meV left. The size correction (after Kumagai and Oba) uses a static permittivity of 12.3.", "Only the nearest neighbours are listed, so longer bonds may be left out.", "The remaining notes are on the crystal's structure and ground state.", "The gap in r²SCAN+rVV10 is typically 20 to 30% too narrow, by our tests.", "With spin–orbit coupling a gap in r²SCAN+rVV10 is usually too narrow, so it needn't be nearer the real one than the gap without."], "values": {"host_band_gap_eV": 1.6, "stable_charges": [1, 0, -1], "transition_levels": [{"charges": "+1/0", "above_valence_band_eV": 1.14, "below_conduction_band_eV": 0.46}, {"charges": "0/-1", "above_valence_band_eV": 1.38, "below_conduction_band_eV": 0.22}], "formation_energy_with_fermi_level_at_valence_band_top_eV": {"+1": -0.29, "0": 0.84, "-1": 2.23}, "formation_energy_with_fermi_level_in_mid_gap_eV": 0.51, "growth_for_these_energies": {"favours_the_defect": "most", "chemical_potentials_from_elements_at_0_K_eV": {"Sn": 0.0, "In": -0.41}, "in_equilibrium_with": ["elemental Sb", "elemental Sn", "solid AlSb from the Materials Project"]}, "unpaired_electrons": {"+1": 0, "0": 1, "-1": 0}, "capture_of_a_carrier": {"charge_before": 0, "captures": "hole", "zero_phonon_line_eV": 1.14, "relaxation_energy_eV": 0.12, "mean_phonon_energy_meV": 22, "huang_rhys_factor": 5.5, "classical_barrier_to_nonradiative_capture_eV": 2.06, "emission_peak_if_radiative_eV": 1.01, "emission_width_at_300_K_eV": 0.19}}, "structure": {"cell": {"a": 4.401, "b": 22.021, "c": 6.23}, "sites": [["In", "2a", 0, 0, 0], ["Al", "4d", 0, 0.2021, 0.0005], ["Al", "4d", 0, 0.3975, 0.9989], ["Sb", "2b", 0, 0.5, 0.2244], ["Sb", "4d", 0, 0.1053, 0.2564], ["Sb", "4d", 0, 0.3, 0.2548]], "relaxed_in": "r²SCAN+rVV10", "starting_structure": "a calculated one, made by putting other elements into a structure from the Materials Project or the Crystallography Open Database and relaxing it with the learned potential PET-OMat"}, "ground_state": {"method": "r²SCAN+rVV10", "program": "our DFT code", "energy_above_hull_meV_per_atom": 3, "magnetic_order": "none"}, "notes_on_the_results": {"notes": ["Aligned by the mean electrostatic potential, HSE06's valence-band top lies 0.18 eV below r²SCAN+rVV10's, and its conduction-band bottom 0.15 eV above r²SCAN+rVV10's, whose gap is 1.27 eV with the supercell's settings. These values leave out spin–orbit coupling, which narrows the ground state's gap by 0.18 eV. Unless it is said below, a deep level stays put while those edges move, so its depth changes by that edge's shift.", "At a charge of +1, it has 4 Sb at 2.80 to 2.83 Å, where In had 4 Sb at 2.80 Å. At a charge of 0, with one unpaired electron and 73% of the atoms' spin on one Sn and three Sb, it has 4 Sb at 2.85 to 2.90 Å, where In had 4 Sb at 2.80 Å. At a charge of −1, it has 3 Sb at 2.88 Å, 2 Al at 3.27 Å and 1 In at 3.31 Å, where In had 4 Sb at 2.80 Å (of which 1 Sb is now 3.96 Å away), and lies 1.6 Å off the site.", "These energies put the crystal 3 meV per atom above its competing phases of other formulas, which is within the functional's error, so it is taken as level with them, which narrows the chemical potentials' range or fixes them.", "At a charge of 0 the defect can capture a hole from the valence-band top, which frees 1.14 eV. The atoms then move, by 2.7 amu^½ Å in mass-weighted distance, and give 0.12 eV to phonons, so the emission peaks at 1.01 eV. By the forces that set off that motion, the phonons' mean energy is 22 meV, and so the Huang–Rhys factor is 5.5. That makes the band 0.12 eV wide at half its height in the cold, and 0.19 eV at 300 K. The two states' parabolas cross 2.1 eV up, which is the classical barrier to capture without light. Any error in HSE06's gap passes into these energies. Stiff modes rule the phonons' mean energy, so the Huang–Rhys factor is a lower bound. In our tests in GaN, this method's emission peaks were 0.15 to 0.9 eV too low.", "With the Fermi level less than 0.29 eV above the valence-band top its energy is below zero, so it would form until it had pushed the Fermi level back."]}, "run_times": {"this_property": ["Our DFT code, r²SCAN single point, 2 runs (10 atoms): 10 s (25 k-points) and 25 s (120 k-points) on 4 vCPUs (Intel Xeon).", "Our DFT code, r²SCAN single point with band energies, 5 runs (10 atoms): from 6 s (25 k-points, bands at 7 k-points) to 62 s (25 k-points, bands at 63 k-points) on 4 vCPUs, summing to 1.8 min.", "Our DFT code, HSE06 single point with band energies (10 atoms, 64 k-points, bands at 3 k-points): 3.0 min on 16 vCPUs (AMD EPYC).", "Our DFT code, r²SCAN DFPT Γ-point phonons, permittivity and Born charges with their ground state (10 atoms, 80 k-points, 280-point k-mesh for the density and further k-points of its own for the field's response): 2.2 min on 16 vCPUs (AMD EPYC).", "pydefect, finite-size charge corrections, 15 runs: 2 to 3 s each on 4 vCPUs, summing to 36 s.", "Its runs, timed or not, include those on the perfect crystal, and any on an element, but not those behind its hull of competing phases."]}}